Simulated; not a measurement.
{"formula": "InAlSb2", "space_group": "P-4m2", "property": "point defect", "of": {"defect": "Sb vacancy"}, "method": {"name": "HSE06 supercell at one k-point, with the atoms held where r²SCAN+rVV10 left them after a search in PBEsol, and corrected for its size", "program": "VASP 6.6.1, with our DFT code for the band gap and the permittivities, and pydefect 0.10.1 for the correction", "known_error": "Seven anion vacancies' levels were 0.5 eV from measured ones on average."}, "notes": ["Charges from +3 to −3 were calculated, in a supercell of 48 atoms whose images lie 11.8 Å apart. There, at one mean-value k-point, away from Γ, VASP relaxed 19 defect structures with PBEsol, and then, with r²SCAN+rVV10, the best at each charge that the defect held. A relaxation stops, often at its first step in the second functional, once it is predicted to gain under 4 meV more in the first or 8 meV in the second, and that gain is counted. One that runs out of steps may have up to 50 meV left. The size correction (after Kumagai and Oba) uses a static permittivity of 13.5 to 13.8 by axis.", "The remaining notes are on the crystal's structure and ground state.", "Without spin–orbit coupling, a narrow gap in r²SCAN+rVV10 of a compound of Sb, Te, Hg or Tl can be too wide as well as too narrow.", "With spin–orbit coupling a gap in r²SCAN+rVV10 is usually too narrow, so it needn't be nearer the real one than the gap without."], "caution": "Some of these results are doubtful; see the notes after them.", "values": {"host_band_gap_eV": 1.26, "stable_charges": [1, 0, -1, -3], "further_charges_may_be_stable": true, "transition_levels": [{"charges": "+1/0", "above_valence_band_eV": 0.79, "below_conduction_band_eV": 0.46}, {"charges": "0/-1", "above_valence_band_eV": 0.8, "below_conduction_band_eV": 0.46}, {"charges": "-1/-3", "above_valence_band_eV": 1.23, "below_conduction_band_eV": 0.03}]}, "structure": {"cell": {"a": 4.476, "c": 6.34}, "sites": [["In", "1a", 0, 0, 0], ["Al", "1c", 0.5, 0.5, 0.5], ["Sb", "2g", 0, 0.5, 0.2669]], "relaxed_in": "r²SCAN+rVV10", "starting_structure": "a calculated one from the Materials Project"}, "ground_state": {"method": "r²SCAN+rVV10", "program": "our DFT code", "energy_above_hull_meV_per_atom": 8, "magnetic_order": "none"}, "notes_on_the_results": {"notes": ["VASP then ran HSE06 on five of the defect's structures and on the perfect cell, with the atoms held. Those are the states that were stable in r²SCAN or might become so, and the hybrid hasn't tested any other charge. The valence-band top is the perfect cell's highest level, moved by r²SCAN's step from its k-point to the true top, and the gap of 1.3 eV is HSE06's by our DFT code. These values leave out spin–orbit coupling, which narrows the ground state's gap by 0.22 eV.", "As the Fermi level rises through the gap, the defect's charge goes from +1 to 0, then −1, then −3. (+1/0) lies 0.79 eV above the valence-band top and 0.46 eV below the conduction-band bottom. (0/−1) lies 0.80 eV above the valence-band top and 0.46 eV below the conduction-band bottom. (−1/−3) lies 1.23 eV above the valence-band top and 0.03 eV below the conduction-band bottom. It takes more than one electron at once, but there the charge −2 lies 0.05 eV higher, so near that a negative U isn't shown.", "Counting from the valence-band top, the study from r²SCAN+rVV10's energies, in the same gap, has (+1/−1) at 0.58 eV; (−1/−3) at 1.08 eV.", "At a charge of +1, its 2 nearest Al (at first 2.68 Å away) move about 0.55 Å outwards, and its 2 nearest In (at first 2.81 Å away) move about 0.6 Å inwards. At a charge of 0, with one unpaired electron and 33% of the atoms' spin on one Al, its 2 nearest Al (at first 2.68 Å away) move by up to 0.6 Å outwards and 0.1 Å inwards, and its 2 nearest In (at first 2.81 Å away) move about 0.6 Å inwards. At a charge of −1, its 2 nearest Al (at first 2.68 Å away) move about 0.55 Å inwards, and its 2 nearest In (at first 2.81 Å away) move about 0.5 Å inwards. At a charge of −3, its 2 nearest Al (at first 2.68 Å away) move about 0.7 Å inwards, and its 2 nearest In (at first 2.81 Å away) move about 0.8 Å inwards.", "That near the conduction-band bottom, and at so high a charge, (−1/−3) may not lie in the gap at all, given the error of the correction for the cell's size.", "The charge 0 is stable by only 0.01 eV, which is within this method's error, so it may not be stable at all.", "The remaining notes are on the crystal's structure and ground state.", "The crystal lies 8 meV per atom above another structure of this formula, one from Alexandria in space group I-42d."]}, "run_times": {"this_property": ["Our DFT code, r²SCAN single point, 2 runs (4 atoms): 3 s (294 k-points) and 6 s (72 k-points) on 4 vCPUs.", "Our DFT code, r²SCAN single point with band energies, 3 runs (4 atoms): from 4 s (245 k-points, bands at 4 k-points) to 13 s (72 k-points, bands at 66 k-points) on 4 vCPUs (Intel Xeon), summing to 27 s.", "Our DFT code, HSE06 single point with band energies (4 atoms, 108 k-points, bands at 2 k-points): 17 s on 16 vCPUs (AMD EPYC).", "Our DFT code, r²SCAN DFPT Γ-point phonons, permittivity and Born charges with their ground state (4 atoms, 245 k-points, further k-points of its own for the field's response): 78 s on 4 vCPUs (Intel Xeon Platinum 8488C).", "pydefect, finite-size charge corrections, 26 runs: 2 to 3 s each on 4 vCPUs, summing to 56 s.", "Its runs, timed or not, include those on the perfect crystal, and the semilocal search for the defect's structures."]}}